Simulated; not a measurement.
{"formula": "Ni2MnIn", "space_group": "Fm-3m", "property": "optical response and colour of a metal", "method": {"name": "r²SCAN", "program": "dft", "known_error": "In our tests on 21 metals, its reflectance near 633 nm missed the measured one by 4 percentage points in the median, but by 19 to 28 in copper, TiN and AuAl₂, and in an earlier test by 38 in VN."}, "notes": ["The spectrum is that of independent particles, without local fields or spin–orbit coupling. The free electrons' damping isn't calculated, but taken as 0.1 eV. The transitions between bands are smeared by 0.1 eV, and their lifetimes, which would smooth peaks and dips, are left out.", "A reflectance is a flat surface's at normal incidence, and the colour is that of its mirror reflection in daylight. They and ε are means over polarisations. The film is free-standing and has that mean ε, and the sunlight is AM1.5G. The sphere is far smaller than the wavelength, and a value for a range is a mean over photon energy. The dip is the lowest clear local minimum from 390 to 750 nm, and its place is only rough.", "These are the figures of the magnetic order that is given, and can change much with that order. The plasma energy and colour can be far off if the moments are false.", "The lowest plasmon is taken as the first energy at which ε₁ rises through zero with an ε₂ under 2, or under 5 if that zero is sharp. The strongest peak of energy loss can lie far higher. Over 8 eV ε₁ often grazes zero, so the plasmon can be many eV wide, and another zero could have counted. Its energy hasn't been tested against measurement.", "The remaining notes are on the crystal's structure and ground state.", "r²SCAN can give a metal moments that are too large, or that the real one lacks, and can choose the wrong order."], "caution": "The crystal's structure or ground state is in some doubt; see the notes after the results.", "structure": {"cell": {"a": 6.027}, "sites": [["Ni", "8c", 0.25, 0.25, 0.25], ["Mn", "4a", 0, 0, 0], ["In", "4b", 0.5, 0.5, 0.5]], "relaxed_in": "r²SCAN", "starting_structure": "a measured one from the Crystallography Open Database"}, "values": {"unscreened_plasma_energy_of_free_electrons_eV": 6.76, "lowest_plasmon_eV": 13.73, "interband_onset_eV": null, "reflectance_percent": {"450 nm": 35, "550 nm": 52, "633 nm": 51, "650 nm": 51}, "permittivity_at_633_nm": {"ε1": -2.4, "ε2": 14}, "dip_in_reflectance": {"wavelength_nm": 440, "reflectance_percent": 35}, "interband_ε2": {"0.5 eV": 7.1, "0.75 eV": 8.3, "1 eV": 13, "1.25 eV": 8.0, "1.5 eV": 10, "2 eV": 13, "3 eV": 10, "5 eV": 5.8}, "plasmonic_quality_−ε1/ε2_at_633_nm": 0.18, "colour_CIELAB": {"L*": 76, "a*": -3, "b*": 15, "C*": 16}, "sunlight_absorbed_by_an_opaque_piece_percent": 40, "daylight_through_a_10_nm_film_percent": 36, "absorption_of_a_small_sphere_in_water_um2_per_um3": {"400 to 700 nm": 21, "700 to 1350 nm": 8.4}, "mean_interband_ε2_from_800_to_2500_nm": 9.2}, "ground_state": {"method": "r²SCAN", "program": "dft", "energy_above_hull_meV_per_atom": 49, "magnetic_order": "ferromagnetic"}, "notes_on_the_results": {"notes": ["The mean ε₁ first rises through zero at 2.54 eV, but with an ε₂ of 8.2 that is too damped to count as a plasmon. The lowest zero that is sharp, or has little loss, is the plasmon at 13.73 eV.", "Up to 8 eV, the mean ε₂ of the transitions between bands has local peaks of 13 at 1.0 eV, 13 at 1.9 eV and 15 at 3.4 eV. It is already over 1 at 0.3 eV, the lowest energy that is looked at, so no onset is given. A clear window, in which it stays under 1 just above the plasmon, is looked for only where the plasmon lies under 5 eV.", "Between 0.5 and 5 eV, a small sphere of it in water absorbs with its most prominent peak at 2.48 eV, where its cross-section for each volume is 29 μm² per μm³ and ε is −0.91 + 8.5i. By 5 eV that cross-section has risen further, to 74. The sphere's plasmon needs ε₁ near −3.5 and a small ε₂.", "The remaining notes are on the crystal's structure and ground state.", "Another structure of this formula, one built by analogy with a form of Ni₂MnGa, in space group I4/mmm, lies 5 meV per atom below the crystal."]}, "run_times": {"this_property": ["r²SCAN single point with independent-particle optics (4 atoms, 16×16×16 k-mesh, 33 empty bands, spin-polarised): 4.0 min on 4 vCPUs (AMD EPYC)."]}}